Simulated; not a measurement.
{"step": "SiH* → H* + Si*", "face": "Mo(111)", "about": "Part of a network of reactions for the thermal atomic layer deposition of Mo on itself. The slab was cut from the crystal at rev-vdW-DF2's lattice (a = 3.149 Å), and is 9.7 Å thick, with its lowest 50% of atoms held. In rev-vdW-DF2 its surface energy is 8% above that of the lowest face that was tried, (110). In rev-vdW-DF2's tests of this slab with Cl, CO and an adatom, a finer k-mesh than the energies' moved an energy of adsorption by up to 0.03 eV (1.5%), a wider cell (where the site was the same) by 0.010 eV (0.6%), and more held layers by 0.06 eV (3.7%), where the percentages are of those energies' mean size.", "method": "Plane-wave PAW DFT in our DFT code. rev-vdW-DF2 made the structures and vibrations, from starts that learned potentials proposed, and r²SCAN+rVV10, optB88-vdW and RPBE are single points on those structures. optB88-vdW is close kin to rev-vdW-DF2, so their agreement shows little, and RPBE has no dispersion, so it binds large fragments too weakly. A star marks what is adsorbed. Each fragment is alone in its cell on a clean face, where a film that grows is crowded and rough. Energies are electronic, with no zero-point energy unless they say so. The slab is Mo84, with its lowest 42 atoms held, in a cell of 1.20 nm² by 25 Å, with a dipole correction. Its k-mesh is 2×2 shifted for structures and 3×3 shifted for energies, which are extrapolated from a Gaussian smearing of 0.2 eV. Each energy had a search for lower electronic states. rev-vdW-DF2's also tested for a magnet, and the other methods have spin only where it found one. Wavenumbers are with the slab held still, so by the reduced mass the stretch of a bond to one of its atoms is too low, by up to about half where that atom is much the lighter. Reactants and products are each at their lowest found, and apart, from runs that aren't among those timed here. Atoms count as bonded within 1.22 times the sum of their covalent radii plus 0.1 Å, and hollows of different stacking aren't told apart.", "search": "The learned potential PET-MAD began 18 scans and 40 guesses with the bonds half made, and refined the lowest, which it also tried at 24 other places. Another learned potential climbed from 32 copies of the lowest tops. DFT tried 2 of the lowest paths, and a lower one may exist. Moves between sites and conformers are taken to be faster than the step. One calculator jumped between all these structures, which is the likely cause of any warning on its trajectory's energy.", "known_errors": ["Against 15 barriers of small molecules on Ru, Rh, Ir and NiAl, derived from measurements (three are those of functionals that match molecular beams, one of them RPBE), the mean absolute error was 0.41 eV (46% of the mean size) in rev-vdW-DF2, 0.50 (55%) in r²SCAN+rVV10, 0.35 (39%) in optB88-vdW and 0.16 (18%) in RPBE. On average rev-vdW-DF2 put the 7 from the gas 0.56 eV (77%) too low, the 5 splittings on the surface 0.29 eV (31%) too low and the 3 recombinations 0.28 eV (22%) too high. In rev-vdW-DF2, 29 differences between them of over 0.2 eV (0.87 on average) were 58% off, and 86% had the right sign. So rev-vdW-DF2 missed our pass mark (0.2 eV and 25%, with differences under 50% off and 85% right in sign). RPBE met it. Trends between faces are barely tested. No measured case had a halogen, a precursor or a large ligand, or was on Mo or a silicide.", "A random 162 steps were searched again on PET-MAD alone, about three times as hard and from another seed. In rev-vdW-DF2 its top was over 0.1 eV lower (about 14% of a typical barrier) in 24, and that much higher in 11. Only 10 of the lower ones were converged saddles that lead to the products, and those were at most 0.5 eV lower.", "As a test of the program alone, VASP made r²SCAN+rVV10 single points on the same structures for 1099 steps of smaller fragments without spin. Its barriers differed from our DFT code's by a mean 0.004 eV (0.6% of their mean size), and by at most 0.03."], "outcome": "The top is a saddle that was converged on DFT's forces, with a negative curvature along its mode. DFT relaxations from its two sides gave the structures before and after it. Those could stop at 0.05 eV/Å, so either may be a shelf and no true minimum.", "top_above_the_reactants_eV": {"rev-vdW-DF2": 0.15, "r²SCAN+rVV10": 0.15, "optB88-vdW": 0.16, "RPBE": 0.16, "range": "0.01 eV, 6% of their mean size (0.01 eV without RPBE)"}, "reaction_energy_eV": {"rev-vdW-DF2": -0.44, "r²SCAN+rVV10": -0.5, "optB88-vdW": -0.44, "RPBE": -0.44, "range": "0.06 eV, 13% of their mean size (0.06 eV without RPBE)", "signs": "agree"}, "rates": {"about": "By transition-state theory, at kT/h over the highest in free energy of the top and the two sides, with no tunnelling, diffusion or count of equivalent paths. Where two fragments meet, a constant is per site, and is to be multiplied by both coverages. The adsorbate's atoms vibrate harmonically on a rigid slab, with imaginary modes and those under 50 cm⁻¹ raised to that, which understates the entropy of what is loosely bound.", "°C": [200, 300, 400], "forward": {"rev-vdW-DF2_zero_point_change_to_the_top_eV": -0.05, "rev-vdW-DF2_prefactor_over_the_top_at_300_°C_per_s": "9.5e+12", "log10_rate_constant_per_s": {"rev-vdW-DF2": [11.8, 12.1, 12.2], "r²SCAN+rVV10": [11.8, 12.1, 12.2], "optB88-vdW": [11.7, 12.0, 12.2], "RPBE": [11.7, 12.0, 12.2], "range": [0.1, 0.1, 0.0], "range_without_RPBE": [0.1, 0.1, 0.0]}}, "backward": {"rev-vdW-DF2_zero_point_change_to_the_top_eV": -0.04, "rev-vdW-DF2_prefactor_over_the_top_at_300_°C_per_s": "6.6e+12", "log10_rate_constant_per_s": {"rev-vdW-DF2": [6.9, 8.0, 8.7], "r²SCAN+rVV10": [6.2, 7.4, 8.2], "optB88-vdW": [6.7, 7.8, 8.6], "RPBE": [6.7, 7.8, 8.6], "range": [0.7, 0.6, 0.5], "range_without_RPBE": [0.7, 0.6, 0.5]}}}, "in_rev-vdW-DF2": {"apart": {"SiH*": "Si to 7 Mo; H to 1 Mo", "H*": "H to 2 Mo", "Si*": "Si to 7 Mo"}, "along_the_path": {"before": {"eV_against_the_top_on_the_structures_mesh": -0.15, "parting_Si1–H2_Å": 1.69, "bonded": "Si to 7 Mo; H to 1 Mo"}, "top": {"eV_against_the_top_on_the_structures_mesh": 0.0, "parting_Si1–H2_Å": 1.81, "bonded": "Si to 7 Mo; H to 1 Mo"}, "after": {"eV_against_the_top_on_the_structures_mesh": -0.62, "parting_Si1–H2_Å": 3.51, "bonded": "Si to 7 Mo; H to 2 Mo"}}, "at_the_top": {"bonds_to_the_slab_Å": {"Si1–Mo(s)": [2.5, 2.67, 2.68, 2.73, 2.96, 2.97, 2.98], "H2–Mo(s)": [1.88]}, "own_bonds_Å": {"Si1–H2": 1.81}, "bader_charge_e": -0.62, "bader_charges_e": {"Si1": -0.14, "H2": -0.48}, "work_function_eV": {"clean": 4.27, "with_it": 4.37}, "d_band_centre_of_the_bonded_atoms_when_clean_eV": -0.17, "largest_move_of_a_slab_atom_Å": 0.22, "wavenumbers_cm-1": "462i 179 191 287 729 1256", "structure_Å": "Si1 0.00 0.00 0.84; H2 1.65 0.60 1.29; Mo(s) 0.05 -0.02 -1.66; Mo(s) 0.87 -2.42 -0.66; Mo(s) 1.71 1.93 -0.65; Mo(s) -2.49 0.48 -0.69; Mo(s) -1.64 -1.95 0.05; Mo(s) 2.57 -0.48 0.05; Mo(s) -0.83 2.42 0.03"}}, "run_times": ["a search for a fragment's poses with the learned potential PET-MAD (86 atoms): 168 s on 16 vCPUs (AMD EPYC).", "a search for a step's saddles with the learned potential PET-MAD (86 atoms): 326 s on 16 vCPUs (AMD EPYC).", "rev-vdW-DF2 search for a saddle and its ends in our DFT code, with the learned potential PET-MAD choosing the steps (86 atoms): 848 s on 16 vCPUs (AMD EPYC).", "rev-vdW-DF2 relaxation of a slab in our DFT code (84 atoms): 71 s on 16 vCPUs (Intel Xeon).", "rev-vdW-DF2 single point on a slab in our DFT code, with a search for lower electronic states, 3 runs (84 to 86 atoms): 55 to 962 s each on 16 vCPUs (AMD EPYC, Intel Xeon).", "r²SCAN+rVV10 single point on a slab in our DFT code, with a search for lower electronic states, 2 runs (84 to 86 atoms): 183 to 732 s each on 16 vCPUs (AMD EPYC, Intel Xeon).", "optB88-vdW single point on a slab in our DFT code, with a search for lower electronic states, 2 runs (84 to 86 atoms): 81 to 123 s each on 16 vCPUs (Intel Xeon).", "RPBE single point on a slab in our DFT code, with a search for lower electronic states, 2 runs (84 to 86 atoms): 124 to 168 s each on 16 vCPUs (Intel Xeon).", "searches for saddles and their ends with a learned potential, and not DFT (86 atoms): 25 s on one shared H100.", "rev-vdW-DF2 force constants of an adsorbate by finite differences in our DFT code (86 atoms): 412 s on 16 vCPUs (Intel Xeon)."]}